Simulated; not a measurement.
{"formula": "Gd(C2O4)Cl·3H2O", "space_group": "P2_1/c", "property": "band gap", "method": {"name": "HSE06, without phonons or spin–orbit coupling", "program": "dft", "known_error": "In our tests on crystals other than halides to which it gave 4 to 6 eV, HSE06 missed 14 measured band gaps by 0.4 eV on average, nearly always too narrow, and 28 edges of absorption by as much, either way."}, "notes": ["The least direct gap is taken within one spin.", "HSE06 with spin–orbit coupling isn't set up here for magnets.", "Coordinates of k are in the reciprocal axes of the conventional cell.", "The remaining notes are on the crystal's structure and ground state.", "r²SCAN+rVV10 can choose the wrong magnetic order, or give one to a crystal that really has none."], "caution": "The crystal's structure or ground state is in some doubt; see the notes after the results.", "values": {"band_gap_eV": 5.05, "gap_type": "indirect", "valence_top_at": "Γ", "conduction_bottom_at": "zone-boundary point k = (0.5, 0, 0)", "least_direct_gap_eV": 5.08, "least_direct_gap_at": "zone-boundary point k = (0.5, 0, 0)", "band_gap_with_spin_orbit_eV": null}, "structure": {"cell": {"a": 5.807, "b": 15.25, "c": 8.805, "beta": 114.96}, "sites": [["Gd", "4e", 0.193, 0.1072, 0.1726], ["H", "4e", 0.0412, 0.6139, 0.7016], ["H", "4e", 0.1141, 0.6307, 0.1141], ["H", "4e", 0.1607, 0.1646, 0.5013], ["H", "4e", 0.1882, 0.179, 0.8398], ["H", "4e", 0.2354, 0.7343, 0.3542], ["H", "4e", 0.2477, 0.7248, 0.5319], ["C", "4e", 0.3907, 0.5314, 0.4514], ["C", "4e", 0.4081, 0.5391, 0.964], ["O", "4e", 0.0595, 0.1332, 0.3976], ["O", "4e", 0.0799, 0.152, 0.8863], ["O", "4e", 0.1315, 0.721, 0.4134], ["O", "4e", 0.1973, 0.5256, 0.4811], ["O", "4e", 0.2416, 0.5306, 0.8159], ["O", "4e", 0.4195, 0.5825, 0.3506], ["O", "4e", 0.4381, 0.6039, 0.0567], ["Cl", "4e", 0.4386, 0.2267, 0.7244]], "relaxed_in": "r²SCAN+rVV10", "starting_structure": "a calculated one from the Materials Project"}, "ground_state": {"method": "r²SCAN+rVV10", "program": "dft", "energy_above_hull_meV_per_atom": 17, "band_gap_eV": 3.74, "magnetic_order": "ferromagnetic", "kind_of_order_is_decided_in_this_method": false}, "notes_on_the_results": {"notes": ["Both edges belong to the majority spin.", "The remaining notes are on the crystal's structure and ground state.", "The magnetic order is undecided, since the lowest states are too close to rank with confidence."]}, "run_times": {"this_property": ["HSE06 single point with band energies (68 atoms, 10 k-points, bands at 6 k-points, spin-polarised): 71 s on 32 vCPUs (AMD EPYC)."]}}